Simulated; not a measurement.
{"step": "Co(CH3CH(CH3)NCHCNCH(CH3)CH3)(iPr-dad)* → Co(iPr-dad)* + CH3CH(CH3)NCHCNCH(CH3)CH3*", "abbreviations": {"iPr-dad": "1,4-diisopropyl-1,4-diazabutadiene, C8H16N2"}, "face": "CoSi₂(111)", "about": "Part of a network of reactions for the thermal atomic layer deposition of CoSi2 on itself. The slab was cut from the crystal at rev-vdW-DF2's lattice (a = 5.349 Å), and is 10.7 Å thick, with its lowest 50% of atoms held and Si outermost. In rev-vdW-DF2 it had the lowest surface energy of 18 endings of 9 low-index faces that aren't polar, each in its smallest cell, at chemical potentials midway between those of the film's equilibria with its two neighbouring solids. In rev-vdW-DF2's tests of this slab with Cl, CO and an adatom, a finer k-mesh than the energies' moved an energy of adsorption by up to 0.02 eV (1.6%), a wider cell (where the site was the same) by 0.01 eV (1.2%), and more held layers by 0.09 eV (7.5%), where the percentages are of those energies' mean size.", "method": "Plane-wave PAW DFT in our DFT code. rev-vdW-DF2 made the structures and vibrations, from starts that learned potentials proposed, and r²SCAN+rVV10, optB88-vdW and RPBE are single points on those structures. optB88-vdW is close kin to rev-vdW-DF2, so their agreement shows little, and RPBE has no dispersion, so it binds large fragments too weakly. A star marks what is adsorbed. Each fragment is alone in its cell on a clean face, where a film that grows is crowded and rough. Energies are electronic, with no zero-point energy unless they say so. The slab is Co48Si96, with its lowest 72 atoms held, in a cell of 1.49 nm² by 27.5 Å, with a dipole correction. Its k-mesh is 2×2 shifted for structures and 3×3 shifted for energies, which are extrapolated from a Gaussian smearing of 0.2 eV. Each energy had a search for lower electronic states. rev-vdW-DF2's also tested for a magnet, and the other methods have spin only where it found one. Wavenumbers are with the slab held still, so by the reduced mass the stretch of a bond to one of its atoms is too low, by up to about half where that atom is much the lighter. Reactants and products are each at their lowest found, and apart, from runs that aren't among those timed here. Atoms count as bonded within 1.22 times the sum of their covalent radii plus 0.1 Å, and hollows of different stacking aren't told apart.", "search": "The learned potential PET-MAD began 32 scans, and refined the lowest, which it also tried at 24 other places. Another learned potential climbed from 32 copies of the lowest tops. A second search began from a low pose of Co(CH3CH(CH3)NCHCNCH(CH3)CH3)(iPr-dad)* that DFT had relaxed. DFT tried 1 of the lowest paths, and a lower one may exist. Moves between sites and conformers are taken to be faster than the step. One calculator jumped between all these structures, which is the likely cause of any warning on its trajectory's energy.", "known_errors": ["Against 15 barriers of small molecules on Ru, Rh, Ir and NiAl, derived from measurements (three are those of functionals that match molecular beams, one of them RPBE), the mean absolute error was 0.41 eV (46% of the mean size) in rev-vdW-DF2, 0.50 (55%) in r²SCAN+rVV10, 0.35 (39%) in optB88-vdW and 0.16 (18%) in RPBE. On average rev-vdW-DF2 put the 7 from the gas 0.56 eV (77%) too low, the 5 splittings on the surface 0.29 eV (31%) too low and the 3 recombinations 0.28 eV (22%) too high. In rev-vdW-DF2, 29 differences between them of over 0.2 eV (0.87 on average) were 58% off, and 86% had the right sign. So rev-vdW-DF2 missed our pass mark (0.2 eV and 25%, with differences under 50% off and 85% right in sign). RPBE met it. Trends between faces are barely tested. No measured case had a halogen, a precursor or a large ligand, or was on Mo or a silicide.", "In all 26 whole reactions that were checked against tabulated enthalpies (of metal halides, carbonyls and RuO₄), all four methods put the way from the gaseous precursor to the film too far uphill, by a mean 1.6 to 1.9 eV a molecule (47% to 57% of the mean size). Their spread doesn't show this error, and how it's shared among the steps is unknown.", "A random 162 steps were searched again on PET-MAD alone, about three times as hard and from another seed. In rev-vdW-DF2 its top was over 0.1 eV lower (about 14% of a typical barrier) in 24, and that much higher in 11. Only 10 of the lower ones were converged saddles that lead to the products, and those were at most 0.5 eV lower.", "As a test of the program alone, VASP made r²SCAN+rVV10 single points on the same structures for 1099 steps of smaller fragments without spin. Its barriers differed from our DFT code's by a mean 0.004 eV (0.6% of their mean size), and by at most 0.03."], "outcome": "The top is a saddle that was converged on DFT's forces, with a negative curvature along its mode. DFT relaxations from its two sides gave the structures before and after it. Those could stop at 0.05 eV/Å, so either may be a shelf and no true minimum. It's the highest point of a path of several stages, not all of which DFT followed.", "top_above_the_reactants_eV": {"rev-vdW-DF2": 0.77, "r²SCAN+rVV10": 0.9, "optB88-vdW": 0.75, "RPBE": 0.86, "range": "0.15 eV, 18% of their mean size (0.15 eV without RPBE)"}, "reaction_energy_eV": {"rev-vdW-DF2": -0.86, "r²SCAN+rVV10": -1.1, "optB88-vdW": -0.79, "RPBE": -1.35, "range": "0.56 eV, 55% of their mean size (0.31 eV without RPBE)", "signs": "agree"}, "rates": {"about": "By transition-state theory, at kT/h over the highest in free energy of the top and the two sides, with no tunnelling, diffusion or count of equivalent paths. Where two fragments meet, a constant is per site, and is to be multiplied by both coverages. The adsorbate's atoms vibrate harmonically on a rigid slab, with imaginary modes and those under 50 cm⁻¹ raised to that, which understates the entropy of what is loosely bound.", "°C": [200, 300, 400], "forward": {"rev-vdW-DF2_zero_point_change_to_the_top_eV": -0.04, "rev-vdW-DF2_prefactor_over_the_top_at_300_°C_per_s": "3.1e+12", "log10_rate_constant_per_s": {"rev-vdW-DF2": [4.6, 6.0, 7.0], "r²SCAN+rVV10": [3.2, 4.9, 6.1], "optB88-vdW": [4.8, 6.2, 7.1], "RPBE": [3.7, 5.3, 6.4], "range": [1.6, 1.3, 1.0], "range_without_RPBE": [1.6, 1.3, 1.0]}}, "backward": {"rev-vdW-DF2_zero_point_change_to_the_top_eV": -0.05, "rev-vdW-DF2_prefactor_over_the_top_at_300_°C_per_s": "8.5e+11", "log10_rate_constant_per_s": {"rev-vdW-DF2": [-4.9, -2.0, 0.1], "r²SCAN+rVV10": [-8.9, -5.2, -2.7], "optB88-vdW": [-4.0, -1.2, 0.7], "RPBE": [-11.1, -7.0, -4.2], "range": [7.1, 5.8, 4.9], "range_without_RPBE": [4.9, 4.0, 3.4]}}}, "in_rev-vdW-DF2": {"apart": {"Co(CH3CH(CH3)NCHCNCH(CH3)CH3)(iPr-dad)*": "Co to 3 Co and 4 Si; N to 1 Si (×4); C to 1 Co and 1 Si", "Co(iPr-dad)*": "Co to 3 Co and 4 Si; N to 1 Si (×2)", "CH3CH(CH3)NCHCNCH(CH3)CH3*": "N to 1 Si (×2); C to 1 Co and 1 Si"}, "along_the_path": {"before": {"eV_against_the_top_on_the_structures_mesh": -0.24, "parting_Co1–C39_Å": 2.06, "bonded": "Co to 3 Co and 4 Si; N to 1 Si (×4); C to 1 Co and 1 Si"}, "top": {"eV_against_the_top_on_the_structures_mesh": 0.0, "parting_Co1–C39_Å": 2.57, "bonded": "Co to 3 Co and 4 Si; N to 1 Si (×4); C to 1 Co and 2 Si"}, "after": {"eV_against_the_top_on_the_structures_mesh": -0.07, "parting_Co1–C39_Å": 2.99, "bonded": "Co to 3 Co and 4 Si; N to 1 Si (×4); C to 1 Co and 2 Si"}}, "at_the_top": {"bonds_to_the_slab_Å": {"Co1–Si(s)": [2.31, 2.35, 2.43, 2.6], "Co1–Co(s)": [2.5, 2.52, 2.59], "N12–Si(s)": [1.82], "N17–Si(s)": [1.86], "N38–Si(s)": [1.81], "C39–Co(s)": [1.97], "C39–Si(s)": [2.31, 2.35], "N42–Si(s)": [1.85]}, "own_bonds_Å": {"C2–C6": 1.52, "C6–C8": 1.53, "Co1–N12": 2.02, "C6–N12": 1.5, "Co1–C13": 2.08, "N12–C13": 1.42, "C13–C15": 1.43, "C15–N17": 1.33, "N17–C18": 1.5, "C18–C20": 1.53, "C18–C24": 1.53, "C28–C32": 1.53, "C32–C34": 1.52, "C32–N38": 1.46, "N38–C39": 1.41, "C39–C40": 1.41, "C40–N42": 1.35, "N42–C43": 1.48, "C43–C45": 1.53, "C43–C49": 1.52}, "bader_charge_e": -2.66, "bader_charges_e": {"Co1": 0.12, "C2": 0.02, "C6": 0.32, "C8": 0.02, "N12": -1.32, "C13": 0.24, "C15": 0.52, "N17": -1.36, "C18": 0.3, "C20": 0.01, "C24": 0.02, "C28": 0.02, "C32": 0.37, "C34": 0.02, "N38": -1.36, "C39": -0.03, "C40": 0.4, "N42": -1.37, "C43": 0.35, "C45": 0.02, "C49": 0.01}, "work_function_eV": {"clean": 5.15, "with_it": 3.54}, "d_band_centre_of_the_bonded_atoms_when_clean_eV": -1.25, "largest_move_of_a_slab_atom_Å": 0.37, "wavenumbers_cm-1": "67i 61 67 74 85 87 89 99 104 109 119 120 145 153 159 165 169 186 191 200 211 219 223 241 245 246 257 260 263 268 273 286 295 306 313 324 334 344 370 389 402 407 410 463 489 501 505 542 546 551 613 666 697 776 812 822 834 846 853 895 902 903 904 907 912 915 923 924 929 942 948 963 966 1068 1077 1110 1111 1112 1115 1122 1128 1143 1147 1154 1160 1175 1195 1238 1248 1287 1289 1291 1301 1304 1314 1333 1340 1343 1345 1347 1351 1360 1361 1364 1365 1384 1414 1416 1419 1421 1424 1427 1429 1430 1432 1435 1437 1440 1444 1446 1449 1451 1453 1455 1488 2757 2856 2911 2913 2928 2930 2937 2938 2939 2940 2941 2944 2972 2983 2997 2998 3000 3002 3003 3004 3005 3005 3008 3008 3010 3010 3012 3017 3021 3037 3049", "structure_Å": "Co1 0.00 0.00 0.78; C2 0.76 2.14 3.62; H3 1.19 3.01 4.13; H4 1.54 1.66 3.02; H5 0.42 1.44 4.40; C6 -0.37 2.59 2.71; H7 0.02 3.37 2.03; C8 -1.56 3.17 3.47; H9 -2.34 3.51 2.77; H10 -1.24 4.03 4.07; H11 -2.00 2.42 4.15; N12 -0.87 1.51 1.80; C13 -1.30 0.29 2.38; H14 -0.69 0.03 3.26; C15 -2.63 -0.19 2.58; H16 -2.71 -0.75 3.52; N17 -3.78 -0.08 1.91; C18 -5.02 -0.33 2.73; H19 -5.84 -0.30 2.00; C20 -5.03 -1.70 3.40; H21 -4.25 -1.81 4.17; H22 -4.92 -2.49 2.65; H23 -6.00 -1.85 3.90; C24 -5.20 0.83 3.72; H25 -4.38 0.84 4.47; H26 -6.15 0.72 4.26; H27 -5.20 1.79 3.19; C28 0.48 -4.25 3.64; H29 0.21 -4.48 4.68; H30 0.46 -5.18 3.06; H31 1.51 -3.87 3.62; C32 -0.52 -3.25 3.04; H33 -0.52 -2.33 3.68; C34 -1.93 -3.83 3.07; H35 -2.25 -3.98 4.11; H36 -2.65 -3.16 2.58; H37 -1.97 -4.80 2.55; N38 -0.14 -2.90 1.68; C39 1.08 -2.25 1.39; C40 1.70 -1.43 2.34; H41 1.43 -1.51 3.41; N42 2.68 -0.54 2.04; C43 3.50 -0.11 3.19; H44 2.78 0.06 4.02; C45 4.44 -1.24 3.61; H46 5.00 -0.96 4.52; H47 5.15 -1.46 2.80; H48 3.88 -2.17 3.82; C49 4.25 1.19 2.95; H50 4.60 1.60 3.91; H51 3.63 1.95 2.45; H52 5.14 1.02 2.32; Si(s) 0.22 -0.03 -1.56; Co(s) -1.94 -0.08 -0.79; Co(s) 1.23 -1.78 -0.52; Co(s) 1.27 1.79 -0.60; Si(s) 2.55 0.00 0.27; Si(s) -0.97 -2.16 0.25; Si(s) -1.05 1.91 0.03; Si(s) -4.07 0.03 0.08; Si(s) 2.33 -3.74 0.13"}}, "run_times": ["a search for a fragment's poses with the learned potential PET-MAD (196 atoms): 2,924 s on 16 vCPUs (AMD EPYC).", "a search for a step's saddles with the learned potential PET-MAD, 2 runs (196 atoms): 3,872 to 8,454 s each on 16 vCPUs (AMD EPYC, Intel Xeon).", "rev-vdW-DF2 search for a saddle and its ends in our DFT code, with the learned potential PET-MAD choosing the steps, 2 runs (196 atoms): 737 to 3,348 s each on 16 vCPUs (AMD EPYC).", "rev-vdW-DF2 relaxation of a slab in our DFT code (144 atoms): 66 s on 16 vCPUs (AMD EPYC).", "rev-vdW-DF2 single point on a slab in our DFT code, with a search for lower electronic states, 3 runs (144 to 196 atoms): 46 to 957 s each on 16 vCPUs (AMD EPYC).", "r²SCAN+rVV10 single point on a slab in our DFT code, with a search for lower electronic states, 2 runs (144 to 196 atoms): 224 to 345 s each on 16 vCPUs (AMD EPYC).", "optB88-vdW single point on a slab in our DFT code, with a search for lower electronic states, 2 runs (144 to 196 atoms): 112 to 118 s each on 16 vCPUs (AMD EPYC).", "RPBE single point on a slab in our DFT code, with a search for lower electronic states, 2 runs (144 to 196 atoms): 57 to 107 s each on 16 vCPUs (AMD EPYC).", "searches for saddles and their ends with a learned potential, and not DFT (196 atoms): 56 s on one shared H100.", "rev-vdW-DF2 force constants of an adsorbate by finite differences in our DFT code, 9 runs (196 atoms): 740 to 1,677 s each on 16 vCPUs (AMD EPYC)."]}